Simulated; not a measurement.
{"property": "adsorption energy", "adsorbate": "Ru(EtCp)2", "adsorbate_name": "bis(ethylcyclopentadienyl)ruthenium", "adsorbate_formula": "C14H18Ru", "surface": "bare NiSi(010), in the setting Pnma, whose b is the shortest axis", "series": ["Adsorption of compounds of Ru on bare NiSi(010), in the setting Pnma, whose b is the shortest axis, changing the ligands", "Adsorption of Ru(EtCp)2 on bare silicides and aluminides, changing the compound"], "definition": "The energy of the slab with one adsorbate, less those of the relaxed clean slab and the free adsorbate, so that a negative one means binding. It has no zero-point, thermal or spin–orbit term.", "method": "Plane-wave PAW DFT, with a dipole correction and Gaussian smearing of 0.2 eV, extrapolated to none. r²SCAN+rVV10 relaxed the slabs at a cutoff of 570 eV with a shifted 2×2 mesh. rev-vdW-DF2 and vdW-DF2 each relaxed the lowest structure and its references again, with no search of its own (so a looser form may be lower in it) and with the slab scaled to its own lattice, at 510 eV (570 for vdW-DF2). The free adsorbate is in a box, at Γ with 0.01 eV of smearing, relaxed from a conformer that the learned potential OrbMol chose. The DFT code's cutoffs are the middle of a smooth edge, and its single points have its search for lower electronic states. The slab's runs have no spin, and that with the adsorbate was tested for a magnetic state.", "slab": "The slab was cut from the bulk crystal, with 5 atomic layers. The lowest 2 are held at the bulk's places. Its pattern was then repeated in a wider cell. Its cell has 80 Ni and 80 Si, and one adsorbate on one side, which is 0.44 per nm².", "search": "The learned potential PET-MAD with D3 and another learned potential proposed poses from 240 starts and 48 further moves. DFT took a few steps in 14 trials, and went on to relax 5. The search was for the whole molecule, and didn't look for its reactions, whose products may lie much lower. A further search with PET-MAD, from 80 more starts, let the molecule's ligands slip on its metal, and DFT's trials include its best whole poses. Starts were put in contact, so a barrier may lie between the gas and a structure here.", "known_errors": "This sort of face wasn't checked against measurements. On others r²SCAN+rVV10 mostly bound small adsorbates too strongly, with mean errors of 23% for atoms, radicals and CO on bare metals, 31% for other molecules there and 41% on bare conducting compounds. Against the RPA on its own structures, on Cu, Ru, Mo and TiN, r²SCAN+rVV10 bound molecules more strongly by 0.42 eV on average (44%, in 38 cases), and atoms and radicals by 0.45 eV (12%, in 17). rev-vdW-DF2 did so by 21% and 13%. In 70 random cases, two searches that were at least as thorough as this one differed by over 0.05 eV in five (by up to 1.2 eV, or about 50%), and in a sixth only one of them found a minimum with the molecule whole. So a lower structure is missed in a few per cent or more. In 25 cases, 1.3 to 2 times the area moved the energy by 0.02 eV on average (1%), and 0.19 at most. On ten metallic faces two more held layers moved CO's and O's energies by 0.06 eV on average (2%), and by 0.13 at most.", "notes": ["A ligand has slipped or loosened, so that 6 of the molecule's 10 Ru–C bonds are still near a normal length.", "This five-layer slab takes a (1×2) distortion of up to 0.5 Å, which is calculated and not a measured one, and an adsorbate can change it.", "The energies here count from a higher, metastable form."], "doubts": ["Some of these results are doubtful; see the notes after them."], "adsorption_energy_eV": {"r²SCAN+rVV10": -2.68, "rev-vdW-DF2": -2.33, "vdW-DF2": null}, "why_null": {"vdW-DF2": "It didn't keep this form in that functional. It is split into C7H9Ru (bonded to the surface's Ni and Si) and C7H9 (bonded to the surface's Si). Within the adsorbate 5 Ru–C bonds opened."}, "agreement": "The 2 functionals agree on the sign. They span 0.35 eV, or 13% of r²SCAN+rVV10's value.", "in_r²SCAN+rVV10": {"geometry": {"about": "A bond here is a distance within 0.4 Å of the sum of two covalent radii, or 0.3 Å with H.", "binding": "Its Ru is bonded to 1 Ni and 2 Si of the surface; 1 of its C is bonded to 1 Si of the surface; 2 of its C are each bonded to 1 Ni of the surface. Within the adsorbate 4 Ru–C bonds opened and 1 Ru–H bond formed.", "bonds_to_the_surface": {"adsorbate Ru (which had bonds to 10 C) to surface Si": {"ang": [2.34, 2.42], "bond_index_ICOBI": [0.71, 0.66]}, "adsorbate C (which had bonds to 2 C, 1 H and 1 Ru) to surface Si": {"ang": [1.97], "bond_index_ICOBI": [0.66]}, "adsorbate Ru (which had bonds to 10 C) to surface Ni": {"ang": [2.95], "bond_index_ICOBI": [0.12]}, "adsorbate C (which had bonds to 2 C, 1 H and 1 Ru) to surface Ni": {"ang": [2.32, 2.38], "bond_index_ICOBI": [0.11, 0.14]}}, "height_of_its_lowest_Ru_over_the_outermost_Ni_and_Si_ang": 1.65, "its_most_changed_bonds_free_and_adsorbed_ang": {"Ru–C": [[2.188, 4.463], [2.178, 4.45], [2.177, 3.35], [2.18, 3.329]], "C–C": [[1.428, 1.507], [1.433, 1.372], [1.432, 1.469], [1.427, 1.401]], "C–H": [[1.079, 1.146], [1.08, 1.09], [1.079, 1.083], [1.094, 1.098]]}, "largest_move_in_the_slab_but_for_H_ang": {"Si": 0.24}, "shortest_distance_to_its_periodic_images_ang": 5.12}, "parts_of_the_energy_eV": {"straining_the_slab": 0.28, "straining_the_adsorbate": 5.68, "between_its_periodic_images_without_the_slab": -0.01, "joining_the_two_in_those_shapes": -8.63}, "rVV10's_term_within_the_whole_eV": -1.03, "bader_charges_e": {"net_on_the_adsorbate's_atoms": -0.7, "at_its_closest_bonds_before_and_after": {"surface Si": [0.27, 0.38], "adsorbate Ru (which had bonds to 10 C)": [0.66, 0.09], "adsorbate C (which had bonds to 2 C, 1 H and 1 Ru)": [-0.12, -0.57], "surface Ni": [-0.44, -0.39]}}, "dipole_of_the_free_adsorbate_debye": 0.55, "work_function_clean_and_covered_eV": [4.8, 4.05], "d_band_centre_of_the_clean_site_from_the_fermi_level_eV": {"Ni": -2.38}, "other_relaxed_structures": [{"binding": "1 of its C is bonded to 1 Si of the surface.", "closest_bonds": ["adsorbate C (which had bonds to 2 C, 1 H and 1 Ru) to surface Si, 2.18 Å"], "energy_from_the_same_zero_eV": -1.22}, {"binding": "1 of its C is bonded to 1 Ni of the surface.", "closest_bonds": ["adsorbate C (which had bonds to 2 C, 1 H and 1 Ru) to surface Ni, 2.38 Å"], "energy_from_the_same_zero_eV": -1.02}], "structure": {"about": "In Å, from the slab's nearest atom, with z along the outward normal.", "cell_ang": [[15.057, 0.0, 0.0], [-1.294, 15.001, 0.0], [0.0, 0.0, 31.0]], "adsorbate": ["Ru 1.35 3.71 1.58", "C 0.93 5.63 2.65", "C 0.08 4.65 3.26", "C -1.40 4.72 3.39", "C -1.83 5.75 4.44", "C 0.94 3.64 3.77", "C 2.31 4.02 3.55", "C 2.30 5.26 2.85", "H 0.59 6.57 2.22", "H -1.84 4.99 2.42", "H -1.79 3.73 3.64", "H -1.43 5.50 5.42", "H -2.91 5.79 4.51", "H -1.47 6.74 4.17", "H 0.62 2.73 4.26", "H 3.19 3.48 3.87", "H 3.16 5.84 2.55", "C 1.47 -0.49 3.04", "C 0.13 -0.42 2.76", "C -0.95 -1.36 3.16", "C -0.46 -2.61 3.87", "C -0.10 0.71 1.84", "C 1.23 1.40 1.73", "C 2.16 0.59 2.39", "H 1.95 -1.27 3.60", "H -1.68 -0.82 3.79", "H -1.52 -1.64 2.26", "H 0.06 -2.37 4.80", "H 0.22 -3.17 3.23", "H -1.30 -3.26 4.12", "H -1.00 1.31 1.96", "H 1.58 2.05 0.85", "H 3.21 0.82 2.51"], "nearest_atoms_of_the_slab": ["Si 0.00 0.00 0.00", "Ni 2.28 0.18 0.05", "Si -0.36 3.59 0.00", "Si 3.32 3.66 0.16", "Ni -0.17 5.84 -0.02", "Si 2.58 1.87 -1.52", "Ni -2.51 4.46 -0.18", "Ni 0.25 1.79 -1.55", "Ni 0.97 8.21 -0.16", "Ni 1.55 4.05 -1.34", "Ni -1.23 -3.53 -0.05", "Si 3.16 7.40 -0.07", "Ni 4.47 1.55 -0.18", "Si -1.33 7.88 -0.09", "Si 4.40 -0.78 -0.12", "Ni -3.63 2.12 -0.06", "Ni 1.01 -2.16 -0.18", "Si -3.73 -0.09 -0.01", "Si 0.90 -4.49 -0.09", "Si -3.84 6.72 -0.07", "Ni -1.88 0.33 -1.44", "Si -3.43 -3.83 -0.02", "Si -0.87 -1.83 -1.46", "Si 1.45 6.35 -1.50", "Si -1.99 2.62 -1.52"]}}, "as_the_other_functionals_relaxed_it": {"rev-vdW-DF2": {"lattice_longer_by_percent": 0.9, "bond_from_its_Ru_to_Si_ang": 2.35}}, "orbital_levels_from_the_vacuum_eV": {"about": "An empty level within 1.2 eV of the vacuum is left out.", "r²SCAN+rVV10": {"free_adsorbate": {"highest_filled": -4.68}}}, "notes_on_the_results": {"doubts": ["It counts as whole, but has 4 Ru–C bonds stretched by over 18%, and so has gone part of the way to a reaction."]}, "runs_below": "They are those on the slab with its adsorbate, and any that ran out of memory. The references' had like inputs, and are left out with their warnings. The first steps were stopped after six on purpose, which the DFT code can call a failure.", "run_times": ["run in the DFT code that needed more memory: 72 s on 8 vCPUs (AMD EPYC).", "relaxations with a learned potential, and not DFT (193 atoms): 59 s on one shared H100.", "search for poses with the learned potential PET-MAD-S 1.6.0 and D3, 2 runs (193 atoms): 1,913 to 2,411 s each on 16 vCPUs (Intel Xeon).", "r²SCAN+rVV10 first steps from several poses in the DFT code, 4 runs (193 atoms): 1,202 to 8,293 s each on 16 vCPUs (AMD EPYC, Intel Xeon).", "r²SCAN+rVV10 relaxation, 6 runs (193 atoms): 754 to 3,078 s each on 16 vCPUs (AMD EPYC, Intel Xeon).", "r²SCAN+rVV10 single point (193 atoms): 2,089 s on 32 vCPUs (Intel Xeon).", "r²SCAN+rVV10 single point, 2 runs (193 atoms): 442 to 535 s each on 16 vCPUs (AMD EPYC).", "rev-vdW-DF2 relaxation (193 atoms): 1,454 s on 16 vCPUs (AMD EPYC).", "rev-vdW-DF2 single point (193 atoms): 168 s on 16 vCPUs (AMD EPYC).", "vdW-DF2 relaxation (193 atoms): 2,017 s on 16 vCPUs (AMD EPYC).", "vdW-DF2 single point (193 atoms): 153 s on 16 vCPUs (AMD EPYC)."]}